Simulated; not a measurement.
{"formula": "KUNb6Cl18", "space_group": "R3", "property": "electric field gradients and quadrupole couplings", "method": {"name": "r²SCAN+U (U = 1 eV on uranium)", "program": "dft", "known_error": "In our tests on 74 crystals, none a known magnet or with a U, 83 quadrupole couplings lay typically 10% from the measured ones, but small ones can be far off, and in four salts with nearly degenerate d orbitals Fe's Mössbauer splittings were mostly 1.6 to 3 times too large."}, "notes": ["The gradients are for atoms at rest. Vzz is the tensor's principal value of largest size. A coupling is the size of eQVzz/h, for the isotope's tabulated quadrupole moment Q (Stone, IAEA, INDC(NDS)-0833, 2021). A site's number counts its element's sites in the structure's order.", "Spin–orbit coupling is left out, which can move the gradients at and beside U. In our tests it moved some heavy elements' by next to nothing, and Bi's in Bi₂Se₃ by over half.", "The gradients are those of the magnetic state, whose order, uneven filling of the orbitals or slight distortion can give a site a gradient or an asymmetry that the structure's symmetry forbids. Where it makes a site's atoms differ, the largest is given. An NQR line leaves out the hyperfine field of that order, which would split it.", "The remaining notes are on the crystal's structure and ground state.", "The ground state's moments on uranium are the spins alone, without the orbital moments that spin–orbit coupling brings. The real moments on uranium, and their order, may be quite different, or they may vanish.", "In our tests on UO₂, CeO₂ and CeF₃, the gap in r²SCAN+U was about 1 to 3 eV too narrow (against the measured gaps in Chen and Kaltsoyannis, J. Phys. Chem. C 126, 11426, 2022; Lukens et al., Chemical Science, 2023; and Itoh et al., Journal of Luminescence, 2009).", "With spin–orbit coupling a gap in r²SCAN+U is usually too narrow, so it needn't be nearer the real one than the gap without.", "r²SCAN+U can choose the wrong magnetic order, or give one to a crystal that really has none."], "caution": "The crystal's structure or ground state is in some doubt; see the notes after the results.", "values": {"sites": {"K": {"Vzz_1e21_V_per_m2": 0.25, "asymmetry": 0.0, "isotope": "39K", "quadrupole_coupling_size_MHz": 0.358, "highest_NQR_line_MHz": 0.179}, "U": {"Vzz_1e21_V_per_m2": null}, "Nb1": {"Vzz_1e21_V_per_m2": -5.71, "asymmetry": 0.19, "isotope": "93Nb", "quadrupole_coupling_size_MHz": 44.2, "highest_NQR_line_MHz": 7.34}, "Nb2": {"Vzz_1e21_V_per_m2": -4.92, "asymmetry": 0.22, "isotope": "93Nb", "quadrupole_coupling_size_MHz": 38.1, "highest_NQR_line_MHz": 6.32}, "Cl1": {"Vzz_1e21_V_per_m2": 10.2, "asymmetry": 0.23, "Vzz_axis": "towards a neighbouring Nb", "isotope": "35Cl", "quadrupole_coupling_size_MHz": 20.2, "highest_NQR_line_MHz": 10.2}, "Cl2": {"Vzz_1e21_V_per_m2": -8.78, "asymmetry": 0.57, "Vzz_axis": "at 87° to its shortest bond (to Nb)", "isotope": "35Cl", "quadrupole_coupling_size_MHz": 17.3, "highest_NQR_line_MHz": 9.14}, "Cl3": {"Vzz_1e21_V_per_m2": -9.12, "asymmetry": 0.51, "Vzz_axis": "at 90° to its shortest bond (to Nb)", "isotope": "35Cl", "quadrupole_coupling_size_MHz": 18.0, "highest_NQR_line_MHz": 9.39}, "Cl4": {"Vzz_1e21_V_per_m2": 9.29, "asymmetry": 0.55, "Vzz_axis": "towards a neighbouring Nb", "isotope": "35Cl", "quadrupole_coupling_size_MHz": 18.3, "highest_NQR_line_MHz": 9.63}, "Cl5": {"Vzz_1e21_V_per_m2": -8.81, "asymmetry": 0.62, "Vzz_axis": "at 87° to its shortest bond (to Nb)", "isotope": "35Cl", "quadrupole_coupling_size_MHz": 17.4, "highest_NQR_line_MHz": 9.24}, "Cl6": {"Vzz_1e21_V_per_m2": -8.14, "asymmetry": 0.65, "Vzz_axis": "at 87° to its shortest bond (to Nb)", "isotope": "35Cl", "quadrupole_coupling_size_MHz": 16.1, "highest_NQR_line_MHz": 8.59}}}, "structure": {"cell": {"a": 9.435, "c": 25.912}, "sites": [["K", "3a", 0, 0, 0.0012], ["U", "3a", 0, 0, 0.2789], ["Nb", "9b", 0.0367, 0.1938, 0.8257], ["Nb", "9b", 0.1771, 0.7042, 0.4008], ["Cl", "9b", 0.0284, 0.2532, 0.2185], ["Cl", "9b", 0.0438, 0.2289, 0.6713], ["Cl", "9b", 0.0627, 0.2532, 0.4469], ["Cl", "9b", 0.1093, 0.7014, 0.0079], ["Cl", "9b", 0.1432, 0.7285, 0.7794], ["Cl", "9b", 0.1489, 0.7103, 0.5554]], "relaxed_in": "r²SCAN+U (U = 1 eV on uranium)", "starting_structure": "a guess, made by putting other elements into another crystal's structure, and relaxing or resizing it with learned potentials"}, "ground_state": {"method": "r²SCAN+U", "program": "dft", "energy_above_hull_meV_per_atom": 0, "magnetic_order": "ferromagnetic", "kind_of_order_is_decided_in_this_method": false}, "notes_on_the_results": {"notes": ["In 10²¹ V/m², Vzz comes out as −0.88 (asymmetry 0.00) at U. That isn't given as a value, since the f shell may be partly filled, and this calculation can't be relied on for which of its orbitals are filled.", "By Löwdin's projections, Cl1's p orbital along the axis of Vzz holds 1.71 electrons, and the two across it 1.88 each on average; Cl3's p orbital along the axis of Vzz holds 1.87 electrons, and the two across it 1.71 each on average; Cl4's p orbital along the axis of Vzz holds 1.73 electrons, and the two across it 1.89 each on average. These counts move charge from anions to cations, so they compare only between sites with like neighbours, and to about 0.03 electron. In our tests an imbalance of under 0.2 electron followed the gradient poorly.", "The remaining notes are on the crystal's structure and ground state.", "The magnetic order is undecided, since the lowest states are too close to rank with confidence. The spins lie 9.4 Å or more apart and hardly couple, so they would be paramagnetic at all but the lowest temperatures.", "The electrons with a U may settle in several states, and this is the lowest that a search found in this cell."]}, "run_times": {"this_property": ["r²SCAN+U single point with electric field gradients (26 atoms, 4×4×4 k-mesh, spin-polarised): 2.2 min on 16 vCPUs (Intel Xeon).", "r²SCAN+U single point (26 atoms, 4×4×4 k-mesh, spin-polarised): 45 s on 16 vCPUs (AMD EPYC).", "Together these used 48 vCPU-minutes."]}}